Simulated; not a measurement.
{"material": "amorphous Ge₂₇Se₄₅Te₂₈", "family": "selector and phase-change alloys", "design": {"base": "Se", "second": "Te", "second_percent": 28, "third": "Ge", "third_percent": 27, "fourth": null, "fourth_percent": 0}, "nominal_atomic_percent": {"Ge": 27.0, "Se": 45.0, "Te": 28.0}, "method": "One cell of this glass, which learned potentials quenched from the melt and DFT then relaxed. One cell's values scatter about the glass's. The melts were cooled under a load, which was chosen to bring six trial glasses near their measured densities. So fast a quench leaves more disorder than a real glass has, and the composition may really crystallise or unmix. VASP then calculated the cells in r²SCAN+rVV10 at one k-point, without spin. A learned potential proposes how the ions follow a strain or a field, and directions in which it slides are pinned. That can leave one cell's modulus a fifth too high. The moduli are Voigt's averages, an upper bound. Neighbours are counted within 0.4 Å of the sum of their covalent radii but not across four-membered rings, and their means are over the atoms. The mean bond length averages each kind of bond's median. The formation energy is from the elements' crystals and molecules, with no correction. The electrons' responses are plain r²SCAN's. The spectrum is of independent electrons on a finer mesh, with the empty bands raised by HSE06's shift. Tauc's line is fitted where α is 100,000 to 400,000 per cm. The index is at 1550 nm, from that spectrum alone. The index leaves out the defects' absorption, below the Tauc gap or under 0.25 eV in r²SCAN. A nearly gapless cell's index can be a fifth from the others'.", "check_against_measurements": {"summary": "Against measurements on chalcogenide films and glasses, this method's mean error, and its root-mean-square error in a change, were: density 3% low and 4% (32 cases, and 1 with no value); Young's modulus 14% low and 20% (32 cases); index 7% high and 11% (18 cases); dielectric constant κ 4% high and 24% (8 cases, and 2 with no value); Tauc gap 22% low and 29% (27 cases). Over amorphous materials of all sorts, they were 1% high and 2% for 50 bond lengths, and 1% high and 13% for 53 coordination numbers. Between like materials the Tauc gap did no better than predicting no change. There were too few cases to judge dielectric constant κ. No formation energy or thermal conductivity was compared.", "properties": {"density": {"bar": "met", "least_change_taken_as_resolved": "10%"}, "Young's modulus": {"bar": "missed, with an error in a change of 20%, against a bar of 13% and 44% for predicting no change", "least_change_taken_as_resolved": "22%"}, "refractive index": {"bar": "missed, with an error in a change of 11%, against a bar of 3.5% and 22% for predicting no change", "least_change_taken_as_resolved": "13%"}, "mean bond length": {"bar": "missed, with an error in a change of 2.7% among films, against a bar of 2% and 22% for predicting no change", "least_change_taken_as_resolved": "4%"}, "mean coordination number": {"bar": "missed, with an error in a change of 13% (15% among films), against a bar of 10% and 69% for predicting no change", "least_change_taken_as_resolved": "17%"}}, "failed": {"Tauc gap, between like materials": "an error in a change of 29%, against a bar of 9% and 24% for predicting no change"}}, "atoms_in_the_cell": {"Ge": 27, "Se": 45, "Te": 28}, "density_g_per_cm3": 4.648, "youngs_modulus_gpa": 15.473, "mean_coordination": 2.54, "mean_bond_length_angstrom": 2.489, "formation_energy_ev_per_atom": -0.091, "bulk_modulus_gpa": 12.528, "shear_modulus_gpa": 5.978, "failures": [], "structure_from_the_learned_potential": {"cubic_cell_side_angstrom": 14.853, "positions_angstrom": {"Ge": [[10.83, 0.222, 4.598], [11.517, 0.498, 1.65], [8.876, 3.439, 10.765], [3.499, 3.539, 10.983], [10.763, 8.701, 13.699], [1.525, 13.766, 1.866], [14.03, 7.222, 14.432], [13.651, 6.113, 6.833], [11.714, 7.203, 4.658], [5.708, 0.438, 10.39], [2.825, 6.253, 9.374], [1.649, 3.745, 7.57], [3.693, 8.576, 0.407], [7.319, 6.849, 6.735], [0.531, 9.028, 8.55], [9.436, 7.457, 1.92], [8.224, 2.071, 13.567], [14.004, 14.771, 14.113], [10.462, 1.535, 7.596], [13.396, 3.527, 14.653], [4.451, 11.952, 1.247], [1.362, 12.25, 9.452], [9.469, 13.91, 10.232], [9.141, 9.853, 11.379], [6.412, 10.315, 13.917], [8.228, 6.919, 9.732], [12.778, 14.228, 9.487]], "Se": [[9.42, 0.046, 2.705], [11.788, 14.018, 14.601], [3.62, 10.733, 14.198], [1.607, 13.612, 4.252], [1.933, 12.087, 7.159], [9.417, 10.709, 13.623], [12.169, 1.703, 9.21], [0.248, 0.828, 1.204], [11.205, 8.623, 11.353], [10.984, 2.432, 5.449], [4.421, 5.749, 11.043], [3.081, 5.607, 7.103], [14.401, 3.897, 6.503], [11.33, 5.807, 6.536], [10.19, 2.073, 12.203], [3.652, 14.15, 0.854], [13.979, 7.157, 8.945], [12.568, 13.187, 7.328], [7.321, 8.277, 11.448], [9.378, 6.93, 14.46], [11.509, 2.855, 1.162], [0.411, 11.898, 0.914], [2.695, 7.115, 13.657], [12.853, 14.542, 3.481], [10.386, 9.157, 4.951], [11.334, 6.187, 2.595], [3.731, 14.443, 11.714], [7.609, 14.739, 14.163], [6.85, 3.335, 12.042], [0.049, 6.475, 1.663], [0.783, 8.328, 13.057], [6.52, 5.698, 8.652], [9.966, 5.546, 10.65], [11.603, 13.138, 11.2], [2.71, 8.605, 9.489], [8.144, 3.0, 0.913], [12.845, 5.465, 13.345], [8.909, 8.248, 7.853], [5.996, 8.092, 0.335], [5.437, 7.972, 5.771], [14.552, 10.662, 10.058], [6.77, 11.863, 0.992], [14.108, 7.497, 4.955], [4.507, 2.42, 9.2], [12.693, 9.115, 0.124]], "Te": [[2.334, 8.751, 2.628], [3.456, 2.551, 13.392], [5.405, 10.14, 7.123], [3.717, 12.111, 10.677], [8.214, 5.156, 4.997], [4.982, 4.681, 14.445], [8.258, 2.629, 8.335], [0.424, 14.553, 10.226], [7.176, 6.534, 2.857], [8.43, 11.465, 9.504], [9.899, 9.954, 2.58], [4.866, 2.905, 3.494], [0.495, 12.734, 13.325], [7.514, 11.129, 5.67], [0.495, 10.14, 6.2], [3.734, 10.96, 3.561], [0.678, 4.024, 1.221], [13.975, 2.004, 12.603], [1.066, 4.32, 10.179], [6.041, 1.497, 1.499], [10.078, 13.81, 6.887], [5.257, 13.617, 8.235], [0.527, 0.999, 4.983], [2.573, 1.449, 6.916], [6.515, 13.264, 4.325], [3.827, 5.075, 2.018], [7.56, 13.227, 12.012], [6.841, 0.288, 6.38]]}}, "structure_relaxed_by_dft": {"cubic_cell_side_angstrom": 14.808, "positions_angstrom": {"Ge": [[10.698, 0.124, 4.542], [11.443, 0.472, 1.608], [8.973, 3.457, 10.785], [3.491, 3.489, 10.994], [10.695, 8.681, 13.663], [1.427, 13.712, 1.884], [13.954, 7.177, 14.335], [13.567, 6.114, 6.788], [11.6, 7.226, 4.644], [5.823, 0.497, 10.416], [2.877, 6.191, 9.31], [1.623, 3.677, 7.485], [3.62, 8.562, 0.402], [7.296, 6.809, 6.747], [0.542, 8.968, 8.504], [9.34, 7.462, 1.886], [8.266, 2.133, 13.618], [13.971, 14.729, 14.048], [10.495, 1.468, 7.55], [13.4, 3.5, 14.583], [4.362, 11.977, 1.186], [1.412, 12.188, 9.437], [9.524, 13.915, 10.284], [9.098, 9.844, 11.348], [6.317, 10.316, 13.829], [8.269, 6.883, 9.734], [12.793, 14.086, 9.434]], "Se": [[9.315, 14.802, 2.617], [11.711, 14.039, 14.445], [3.555, 10.713, 14.102], [1.483, 13.481, 4.272], [2.122, 11.845, 7.203], [9.372, 10.719, 13.594], [12.218, 1.602, 9.157], [0.151, 0.822, 1.246], [11.187, 8.633, 11.323], [10.961, 2.341, 5.374], [4.39, 5.712, 11.076], [3.116, 5.495, 7.035], [14.331, 3.903, 6.419], [11.246, 5.773, 6.496], [10.247, 2.088, 12.257], [3.556, 14.182, 0.893], [13.897, 7.138, 8.914], [12.459, 12.948, 7.371], [7.293, 8.241, 11.415], [9.281, 6.905, 14.384], [11.514, 2.844, 1.176], [0.335, 11.849, 0.889], [2.639, 7.075, 13.619], [12.711, 14.321, 3.44], [10.274, 9.197, 4.918], [11.211, 6.17, 2.598], [3.905, 14.289, 11.772], [7.622, 14.772, 14.236], [6.945, 3.416, 12.041], [14.795, 6.407, 1.615], [0.743, 8.287, 12.947], [6.57, 5.602, 8.686], [10.047, 5.566, 10.668], [11.647, 13.042, 11.197], [2.717, 8.525, 9.449], [8.256, 3.093, 0.999], [12.733, 5.431, 13.285], [8.895, 8.228, 7.857], [5.931, 8.097, 0.301], [5.372, 7.941, 5.878], [14.553, 10.608, 10.041], [6.681, 11.875, 0.938], [14.0, 7.549, 4.939], [4.449, 2.378, 9.204], [12.639, 9.078, 0.118]], "Te": [[2.228, 8.768, 2.606], [3.631, 2.462, 13.388], [5.491, 10.189, 7.054], [3.778, 12.038, 10.603], [8.177, 5.143, 4.973], [4.978, 4.693, 14.447], [8.368, 2.697, 8.325], [0.461, 14.5, 10.175], [7.106, 6.577, 2.872], [8.287, 11.516, 9.565], [9.915, 9.95, 2.507], [4.83, 3.089, 3.581], [0.495, 12.68, 13.264], [7.43, 11.129, 5.334], [0.486, 10.133, 6.179], [3.671, 10.959, 3.497], [0.827, 4.066, 1.032], [14.065, 1.99, 12.527], [1.083, 4.365, 10.09], [6.07, 1.703, 1.65], [9.96, 13.709, 6.875], [5.439, 13.581, 8.242], [0.287, 0.824, 5.088], [2.46, 1.335, 6.898], [6.354, 13.378, 4.23], [3.71, 5.182, 2.004], [7.645, 13.227, 12.053], [6.951, 0.306, 6.347]]}}, "run_times": ["melt and quench on a learned NEP in LAMMPS, and an anneal on PET-MAD-S 1.6, 6 runs (100 atoms): 1,009 to 1,097 s each on 4 vCPUs (AMD EPYC).", "r²SCAN+rVV10 relaxation in VASP, 6 runs (100 atoms): 497 to 871 s each on 16 vCPUs (AMD EPYC, Intel Xeon).", "r²SCAN response to a field in VASP, 4 runs (100 atoms): 1,353 to 3,553 s each on 16 vCPUs (AMD EPYC, Intel Xeon).", "r²SCAN+rVV10 force constants in VASP, 4 runs (100 atoms): 562 to 861 s each on 16 vCPUs (AMD EPYC, Intel Xeon).", "r²SCAN+rVV10 elastic constants in VASP, 6 runs (100 atoms): 978 to 1,564 s each on 16 vCPUs (AMD EPYC, Intel Xeon).", "HSE06 levels in VASP, 4 runs (100 atoms): 172 to 226 s each on 16 vCPUs (AMD EPYC, Intel Xeon).", "r²SCAN optical spectrum in VASP, 4 runs (100 atoms): 461 to 946 s each on 16 vCPUs (AMD EPYC, Intel Xeon)."]}